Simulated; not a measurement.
{"formula": "Y2RhPt9", "space_group": "P4/mmm", "property": "relaxed structure and formation energy", "method": {"name": "r²SCAN", "program": "our DFT code", "known_error": "On alloys and other crystals with few anions or none in our tests, it missed measured formation enthalpies by 0.05 eV per atom and volumes by 1.5% on average. Its competing phases and elements may have used any of our builds. Put on one zero, their energies agreed within 0.13 meV per atom in nine of ten, but about one magnetic run in fifty ended in another state."}, "notes": ["A learned potential took the relaxation's first steps, and DFT finished it. No distortion of lower symmetry was looked for, except any that an order of spins or orbitals brings, so the crystal may be unstable against one.", "The values with spin–orbit coupling rest on a further run, with no atom moved and the spins started along c. All the others leave it out. In our tests on six compounds, our DFT code and VASP differed by 0.01 eV per atom on average in the coupling's effect on the formation energy.", "The hull is built from a list of measured and predicted phases of these elements, in the same method. Most of those were relaxed by a learned potential and then loosely by DFT, which in a few left the potential's cell as it was.", "In our tests the cohesive energies of 22 transition metals missed by 0.4 eV per atom on average, and a compound carries its elements' errors in proportion.", "The states at the Fermi level are averaged over about 0.1 eV.", "A label such as Pt1 counts that element's sites, in the structure's order.", "The formation energy is relative to hcp Y (ferromagnetic in r²SCAN, unlike the real metal; the moments lower that metal by about 40 meV per Y atom), fcc Rh and fcc Pt.", "Our list of phases has no other structure of this formula, so none was compared.", "The magnetic orders were compared without spin–orbit coupling, which is strong on Rh, and can change which is lowest.", "r²SCAN can give a metal moments that are too large, or that the real one lacks, and can choose the wrong order."], "values": {"formation_energy_eV_per_atom": -0.67, "energy_above_hull_meV_per_atom": 61, "cohesive_energy_eV_per_atom": 6.07, "band_gap_eV": 0.0, "states_at_fermi_level_per_eV_per_atom": 0.84, "unenhanced_sommerfeld_coefficient_mJ_per_K2_per_mol_of_atoms": 1.98, "density_g_per_cm3": 17.06, "volume_Å3_per_atom": 16.52, "magnetic_order": "ferromagnetic", "kind_of_order_is_decided_in_this_method": true, "net_moment_μB_per_formula_unit": 2.46, "formation_energy_with_spin_orbit_eV_per_atom": -0.639, "band_gap_with_spin_orbit_eV": 0.0, "states_at_fermi_level_with_spin_orbit_per_eV_per_atom": 0.85, "dimensions_of_bonding": 3, "is_polar": false, "nearest_neighbours_Å": {"Pt–Pt": 2.77, "Rh–Pt": 2.77, "Y–Pt": 2.85}, "neighbours": {"Y": "12 Pt (4 at 2.85, 4 at 2.89 and 4 at 2.93 Å) [cuboctahedron]", "Rh": "12 Pt (8 at 2.77 and 4 at 2.85 Å) [cuboctahedron]", "Pt1": "8 Pt at 2.77 Å and 4 Rh at 2.85 Å [cuboctahedron]", "Pt2": "8 Pt (4 at 2.85 and 4 at 2.91 Å) and 4 Y at 2.89 Å [cuboctahedron]", "Pt3": "4 Y at 2.85 Å and 8 Pt at 2.91 Å [cuboctahedron]", "Pt4": "2 Rh at 2.77 Å, 8 Pt (2 at 2.77, 4 at 2.85 and 2 at 2.91 Å) and 2 Y at 2.93 Å [cuboctahedron]"}, "lowest_mixture_of_other_formulas": [{"formula": "YPt5", "space_group": "P6/mmm", "share_of_atoms": 0.75, "formation_energy_eV_per_atom": -0.741, "structure_is_by_analogy": true}, {"formula": "YPt3", "space_group": "Pm-3m", "share_of_atoms": 0.167, "formation_energy_eV_per_atom": -1.057, "structure_is_from": "the Materials Project"}, {"formula": "Rh", "share_of_atoms": 0.083}], "energy_above_that_mixture_meV_per_atom": 61}, "structure": {"cell": {"a": 4.033, "c": 12.185}, "sites": [["Y", "2g", 0, 0, 0.3299], ["Rh", "1a", 0, 0, 0], ["Pt", "1c", 0.5, 0.5, 0], ["Pt", "2e", 0, 0.5, 0.5], ["Pt", "2h", 0.5, 0.5, 0.3281], ["Pt", "4i", 0, 0.5, 0.1559]], "relaxed_in": "r²SCAN", "before_relaxation": {"source": "a calculated one from the Alexandria database", "space_group": "P4/mmm", "cell": {"a": 4.058, "c": 12.289}, "sites": [["Y", "2g", 0, 0, 0.3302], ["Rh", "1a", 0, 0, 0], ["Pt", "1c", 0.5, 0.5, 0], ["Pt", "2e", 0, 0.5, 0.5], ["Pt", "2h", 0.5, 0.5, 0.3286], ["Pt", "4i", 0, 0.5, 0.1567]]}}, "run_times": {"relaxation_and_ground_state": ["The learned potential PET-MAD, first guess at the structure, which DFT may not use (12 atoms): 11 s on 4 vCPUs (Intel Xeon).", "Our DFT code, r²SCAN single point, 5 runs (12 atoms): from 9 s (256 k-points, light settings) to 18 s (256 k-points, spin-polarised, light settings) on 4 vCPUs, summing to 76 s.", "Our DFT code, r²SCAN single point, 9 runs (spin-polarised): from 13 s (24 atoms, 147 k-points, light settings) to 59 s (48 atoms, 64 k-points, light settings) on 16 vCPUs, summing to 3.8 min.", "Our DFT code, r²SCAN relaxation (12 atoms, 243 k-points, spin-polarised, 5 steps): 15 s on 16 vCPUs (AMD EPYC).", "Our DFT code, r²SCAN single point with band energies (12 atoms, 484 k-points, bands at 115 k-points, spin-polarised): 21 s on 16 vCPUs (AMD EPYC).", "Our DFT code, r²SCAN single point with density of states (12 atoms, 147 k-points, 1,176-point k-mesh for the density of states, spin-polarised): 21 s on 16 vCPUs (Intel Xeon).", "Our DFT code, r²SCAN+SOC single point with density of states (12 atoms, 147 k-points, 1,176-point k-mesh for the density of states): 40 s on 16 vCPUs (AMD EPYC).", "Together these used 92 vCPU-minutes."]}}